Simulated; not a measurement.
{"property": "capture of carriers at a defect's level", "host": "wurtzite GaN", "formula": "GaN", "space_group": "P6_3mc", "defect": "F on a site of N next to Si on a site of Ga", "symbol": "F_N–Si_Ga", "level": "(+3/+2)", "method": "Every value is calculated by DFT, and not measured, in our plane-wave PAW DFT code. Each is under its method's name: the screened hybrid HSE06; DD-r²SCAN, which is r²SCAN with a share of 1/ε∞ = 0.184 of unscreened exact exchange; the middle-range hybrid HISS; or plain r²SCAN, whose gap is too narrow. The cell has 156 sites, on r²SCAN's lattice, with one mean-value k-point and smooth cutoffs centred on 510 eV (HSE06 and HISS) and 570 eV (DD-r²SCAN and r²SCAN). Each charge's start came from a search of many sites, shapes and spins in r²SCAN and HSE06, on an earlier build. HSE06 relaxed those starts. To find two states that a downhill path joins, one charge's structure is then given the other charge and relaxed. Each method relaxed both states at those spins, and followed each along the line through the minima, with closed shells kept unpolarised. Lower electronic states were searched for at both minima's structures, and not at the other points. The points take a looser SCF tolerance than the default, which moved a test's energy by under 0.2 meV. Where the carrier leaves its orbital on the defect, the difference of the two curves is extended as a straight line. Levels have Kumagai and Oba's correction (Phys. Rev. B 89, 195205), and count from that method's own band edges. The ions beyond the cell are added, as a second vibration that a point charge displaces, to the relaxation energies, Huang–Rhys factors, light, barriers and cross-sections. Cross-sections follow Alkauskas, Yan and Van de Walle (Phys. Rev. B 90, 075202), on each method's anharmonic curves. All take HSE06's electron–phonon coupling with the bands within 26 meV of the edge, uncorrected for the cell's charge, and a point charge's Sommerfeld factor at HSE06's harmonic mean mass. That analysis is by our own code. There is no spin–orbit coupling, dispersion term, vibrational entropy or narrowing of the gap by vibrations.", "lab_check": {"result": "This kind missed most of the marks that were set before it was compared with measurements. Only its levels passed. The figures are HSE06's, mostly for Si, Ge and GaN, and no gate oxide or silicon nitride was checked.", "levels": "Passed in HSE06 and DD-r²SCAN, and missed in the other two. 55 of 57 were found, and missed by 0.13 eV on average (10% of the gap), and by up to 0.67. DD-r²SCAN's missed by 0.13, HISS's by 0.18 and r²SCAN's by 0.28. Differences within a host missed by 0.14 eV, which is 90% of their mean size, though those over 0.2 eV had the right sign in 93% of pairs. The only three in oxides (Ga₂O₃ and ZnO) were all about 0.4 eV too shallow (34 to 71% of their depth). HSE06's gaps of GaN and AlN are 8% too narrow, and the other hybrids' 5 to 16% too wide. Oxides' gaps may be further off.", "relaxation_energies": "Missed. 20 were too large by 0.17 eV on average (53% of the measured mean), as an offset and not a factor, and the other hybrids' were larger still. In GaN about 0.07 eV of that comes from how the measured ones are defined. Changes within a host were good to 28%, and those over 0.1 eV had the right sign in 96% of pairs. Ten phonon energies were 37% too low, largely as they leave out the ions beyond the cell.", "light": "Missed. All 16 energies were too low, by 0.45 eV on average (17%; DD-r²SCAN's missed by 12% and HISS's by 11%) and by up to 1.3 in ZnO, though changes over 0.2 eV within a host all had the right sign. Ten widths in GaN were within 11% on average, but their order was unreliable.", "cross_sections": "Missed badly. 30 of 44 got a value. The 16 that release under three times their relaxation energy were off by a median factor of 10, and by up to 10⁵. The other 14 were off by a median factor of about 6,000, and by up to 10¹⁰ or more, nearly all too low, as were all 7 at attractive centres.", "barriers": "Missed. The cross-sections' own had a value for only 11, which missed by 0.02 eV on average, or as much as their size. Of the 16 classical barriers on the curves, 8 were under 0.1 eV, and the rest were 0.12 to 2.3 eV. So a high barrier or a small cross-section here doesn't show that the real capture is slow."}, "known_error": "A random sample, of 69 levels of 25 defects, was repeated in HSE06 in a cell about twice as large, at one k-point. In gaps over 2 eV the levels moved by 0.3% of the gap on average, the relaxation energies by 1.5% of their mean and the barriers by 5% of theirs. In narrower gaps those were 1.3%, 7% and 27%, the last mostly in a few cases. Cross-sections typically moved under twofold, but at worst by over 10⁵ (in Ge). By the later, fuller set of those repeats, about one in nine distances between the minima, and one in seven Huang–Rhys factors, moved by 10% or more. Searching 26 crossings in all coordinates changed their barriers by about 20% of their mean, and lowered 5 by over 0.1 eV. In a small cell, VASP's HSE06 repeated 172 sums of the two relaxation energies to 0.3% of their mean in the wider gaps, and to 0.5% in the narrower. In one more it ended in another electronic state, and was 55% higher. A barrier that rests on an extended curve is rough. Searching 61 defects again, with three times the random moves, found a lower state at 7 of their 183 stable charges (4%).", "definitions": "Q is the mass-weighted distance along the straight line from the higher charge's minimum (x = 0) to the lower's (x = 1). A charge's relaxation energy is its energy at the other's structure above its own minimum. Its phonon energy is from the cell's curvature along Q about that minimum, and its Huang–Rhys factor counts the phonons in its relaxation. A barrier on the curves is the least classical energy at which the two states meet, with the carrier at its band's edge. Tunnelling or a crossing off the line can make a real activation energy far lower, and a repulsive centre's field adds to it. Marcus's is (released − λ)²/4λ, for the mean relaxation energy λ, where the two are within twofold. A capture is inverted if it releases more than the final charge's relaxation energy. Light's energies are vertical ones, between the level and that band's edge. They're given where they lie in the gap and both charges keep the carrier on the defect, and don't show that it glows. A width is at half height, for a Gaussian. It takes one vibration along the line for all those in the cell, and so is narrower than they would give wherever soft and stiff ones both take part. A cross-section is for direct capture by many phonons alone, into one final structure, and is the coefficient over √(3kT/m), with the density-of-states mass. It leaves out capture through excited or hydrogen-like states, other vibrations, Auger capture and light, so a real one can be far larger. The carrier is taken to be in its band, though many oxides trap holes by themselves. A host's atom between the sites, with an empty site beside it, has sometimes just swung aside by about 1 Å, with its bonds whole. A small v is a vacancy.", "notes_with_values_in_HSE06_unless_they_name_another_method": ["Some of these results are doubtful; see the notes after them."], "band_gap_eV": {"HSE06": 3.21, "DD-r²SCAN": 3.69, "HISS": 4.06, "r²SCAN": 2.36}, "level_above_valence_band_eV": {"HSE06": 2.33, "DD-r²SCAN": 2.56, "HISS": 2.84, "r²SCAN": 1.73}, "distance_between_the_minima_u½Å": {"HSE06": 3.55, "DD-r²SCAN": 3.67, "HISS": 3.63, "r²SCAN": 3.57}, "longest_move_of_an_atom_Å": {"HSE06": 0.28, "DD-r²SCAN": 0.32, "HISS": 0.31, "r²SCAN": 0.3}, "part_of_each_relaxation_energy_from_ions_beyond_the_cell_eV": 0.14, "states": [{"charge": 3, "net_spin_μB": 0, "structure_in_HSE06": "One F lies 0.44 Å from a 4-fold site of N, with 1 Si at 1.73 Å, 4 Ga at 2.48 to 3.08 Å and 4 N at 2.71 to 3.12 Å. One Si lies on a 4-fold site of Ga, with 1 F at 1.73 Å and 3 N at 1.73 to 1.74 Å. Those two atoms are 1.73 Å apart.", "relaxation_energy_eV": {"HSE06": 1.11, "DD-r²SCAN": 1.21, "HISS": 1.27, "r²SCAN": 1.08}, "phonon_energy_meV": {"HSE06": 25, "DD-r²SCAN": 26, "HISS": 26, "r²SCAN": 25}, "Huang_Rhys_factor": {"HSE06": 40.0, "DD-r²SCAN": 43.0, "HISS": 44.0, "r²SCAN": 39.0}}, {"charge": 2, "net_spin_μB": 1, "structure_in_HSE06": "One F lies 0.65 Å from a 4-fold site of N, with 1 Si at 1.66 Å, 3 Ga at 2.37 to 2.49 Å and 4 N at 2.60 to 2.87 Å. One Si lies 0.32 Å from a 4-fold site of Ga, with 1 F at 1.66 Å and 3 N at 1.73 to 1.74 Å. Those two atoms are 1.66 Å apart.", "relaxation_is_a_rough_one_from_an_extended_curve_in": "HSE06, DD-r²SCAN, HISS and r²SCAN", "relaxation_energy_eV": {"HSE06": 0.91, "DD-r²SCAN": 0.86, "HISS": 0.96, "r²SCAN": 0.82}, "phonon_energy_meV": {"HSE06": 24, "DD-r²SCAN": 25, "HISS": 26, "r²SCAN": 23}, "Huang_Rhys_factor": {"HSE06": 34.0, "DD-r²SCAN": 31.0, "HISS": 34.0, "r²SCAN": 31.0}}], "electron_capture": {"reaction": "F_N–Si_Ga(+3) + e⁻ → F_N–Si_Ga(+2)", "centre": "attractive", "energy_released_eV": {"HSE06": 0.88, "DD-r²SCAN": 1.13, "HISS": 1.22, "r²SCAN": 0.64}, "barrier_rests_on_an_extended_curve_in": "HSE06, DD-r²SCAN, HISS and r²SCAN", "barrier_on_the_curves_eV": {"HSE06": 0.0, "DD-r²SCAN": 0.03, "HISS": 0.02, "r²SCAN": 0.01}, "Marcus's_barrier_eV": {"HSE06": 0.0, "DD-r²SCAN": 0.0, "HISS": 0.0, "r²SCAN": 0.03}, "absorbed_light_that_frees_the_carrier_eV": {"HSE06": 2.0, "DD-r²SCAN": 2.35, "HISS": 2.49, "r²SCAN": 1.72}, "doubts_on_the_cross_section": "A value over 2.1e-13 cm² passes what s-wave scattering allows at 300 K, so it only shows that the capture is very fast.", "direct_multiphonon_cross_section_at_300_K_cm²": {"HSE06": 1.1e-11, "DD-r²SCAN": 6.7e-12, "HISS": 7.3e-12, "r²SCAN": 7.3e-12}, "its_range_among_the_hybrids_in_decades": 0.2, "in_HSE06": {"coupling_eV_per_u½Å": 0.19, "coupling_taken_at": "F_N–Si_Ga(+2)", "Sommerfeld_factor_at_300_K": 22.0, "coefficient_at_300_K_cm³_per_s": 0.00029, "cross_section_cm²": {"150 K": 2.7e-11, "450 K": 6.4e-12}, "its_activation_energy_near_300_K_eV": -0.04}}, "hole_capture": {"reaction": "F_N–Si_Ga(+2) + h⁺ → F_N–Si_Ga(+3)", "centre": "repulsive", "energy_released_eV": {"HSE06": 2.33, "DD-r²SCAN": 2.56, "HISS": 2.84, "r²SCAN": 1.73}, "barrier_on_the_curves_eV": {"r²SCAN": 0.09}, "Marcus's_barrier_eV": {"HSE06": 0.43, "DD-r²SCAN": 0.56, "HISS": 0.67, "r²SCAN": 0.16}, "emitted_light_eV": {"HSE06": 1.22, "DD-r²SCAN": 1.34, "HISS": 1.57, "r²SCAN": 0.65}, "its_width_at_0_K_eV": {"HSE06": 0.47, "DD-r²SCAN": 0.48, "HISS": 0.5, "r²SCAN": 0.46}, "doubts_on_the_cross_section": "A point charge overstates the repulsion of so heavy or weakly screened a carrier.", "direct_multiphonon_cross_section_at_300_K_cm²": {"HSE06": 9.7e-24, "DD-r²SCAN": 2.3e-24, "HISS": "under 1e-24", "r²SCAN": 2e-21}, "in_HSE06": {"coupling_eV_per_u½Å": 0.015, "coupling_taken_at": "F_N–Si_Ga(+2)", "Sommerfeld_factor_at_300_K": 7.2e-05, "coefficient_at_300_K_cm³_per_s": 9.8e-17, "cross_section_cm²": {"150 K": "under 1e-24", "450 K": 3e-22}, "its_activation_energy_near_300_K_eV": 0.23}}, "agreement_between_methods": {"the_level_lies": {"in the gap's upper half": "HSE06, DD-r²SCAN, HISS and r²SCAN"}, "the_lower_barrier_on_the_curves_is": {"the electron's": "HSE06, DD-r²SCAN, HISS and r²SCAN"}, "the_electron's_capture_is": {"not inverted": "HSE06 and r²SCAN", "inverted": "DD-r²SCAN and HISS"}, "the_hole's_capture_is": {"inverted": "HSE06, DD-r²SCAN, HISS and r²SCAN"}, "range_of_λ_among_the_hybrids_as_percent_of_its_mean": 10}, "atoms_in_HSE06": {"orbital_that_takes_the_carrier": "By Löwdin's projections at x = 0.5 and one k-point, which can make like atoms differ, it has 20% on Ga2 (mostly p), 20% on Ga1 (mostly p) and 7% on Ga3 (mostly p), and 11% on the half of the atoms that is furthest from the defect.", "bonds_and_near_distances_that_change_most_Å_from_+3_to_+2": ["Ga1–Ga2 3.77 → 3.32", "Ga2–N5 1.868 → 1.935", "Ga1–N6 1.868 → 1.935", "F1–Si1 1.725 → 1.660", "N7–Ga4 1.997 → 1.947", "Ga5–N8 1.996 → 1.947", "Ga2–N4 1.877 → 1.922"], "columns": "atom | place at x = 0, in Å from the defect's middle | move to x = 1, in Å | moments at x = 0 and 1, in μB | Bader charges likewise", "nearest_atoms": ["F1 | 0.71 0.41 -0.28 | -0.20 -0.12 -0.15 | 0.00 0.09 | -0.92 -0.97", "Si1 | -0.71 -0.41 0.28 | -0.09 -0.05 0.00 | 0.00 0.01 | 3.16 3.17", "N1 | -0.55 -2.00 -0.37 | -0.06 -0.05 0.01 | 0.00 0.00 | -1.95 -1.95", "N2 | -2.01 0.53 -0.37 | -0.07 -0.03 0.01 | 0.00 0.00 | -1.95 -1.95", "N3 | -0.55 -0.32 2.01 | -0.02 -0.01 -0.01 | 0.00 0.00 | -1.95 -1.95", "Ga1 | 1.06 2.79 0.32 | 0.10 -0.20 -0.06 | 0.00 0.20 | 1.66 1.45", "Ga2 | 2.95 -0.48 0.32 | -0.13 0.19 -0.07 | 0.00 0.20 | 1.66 1.44", "Ga3 | 1.07 0.61 -2.82 | 0.01 0.01 0.11 | 0.00 0.05 | 1.67 1.65", "N4 | 2.66 -0.31 2.17 | 0.01 0.01 0.00 | 0.00 0.04 | -1.67 -1.67", "N5 | 2.65 -2.16 -0.44 | -0.01 0.07 0.01 | 0.00 0.02 | -1.66 -1.67", "N6 | -0.54 3.38 -0.44 | 0.05 -0.04 0.02 | 0.00 0.01 | -1.66 -1.67", "N7 | 2.67 3.37 -0.44 | 0.05 0.06 -0.01 | 0.00 0.06 | -1.66 -1.67", "N8 | 4.25 0.62 -0.43 | 0.08 0.02 -0.01 | 0.00 0.06 | -1.66 -1.67", "Ga4 | 2.68 5.25 0.21 | 0.00 0.01 0.00 | 0.00 0.01 | 1.69 1.69", "Ga5 | 5.89 -0.31 0.21 | 0.00 0.00 0.00 | 0.00 0.01 | 1.69 1.69"]}, "curves_in_HSE06": {"columns": "x | Q in u½Å | the cell's energy in eV above its own minimum, of F_N–Si_Ga(+3) | of F_N–Si_Ga(+2). Brackets mark a point that the curve leaves out, as one charge's electrons are changing their state there or before it, and a dash one that wasn't obtained.", "points": ["-1.70 | -6.04 | 2.593 | (3.241)", "-1.24 | -4.39 | 1.393 | (2.064)", "-0.80 | -2.85 | 0.594 | (1.271)", "-0.38 | -1.36 | 0.137 | (0.791)", "0.00 | 0.00 | 0.000 | (0.537)", "0.25 | 0.89 | 0.060 | (0.368)", "0.50 | 1.77 | 0.242 | 0.186", "0.75 | 2.66 | 0.546 | 0.050", "1.00 | 3.55 | 0.971 | 0.000", "1.42 | 5.05 | 1.959 | 0.165", "1.80 | 6.39 | 3.091 | 0.614", "2.19 | 7.78 | (4.453) | 1.405", "2.61 | 9.24 | (5.864) | 2.593"]}, "host_crystal": {"primitive_cell_Å": ["3.1839 0.0000 0.0000", "-1.5920 2.7574 0.0000", "0.0000 0.0000 5.1846"], "supercell_matrix": [[3, -1, 1], [-2, -3, 2], [1, -2, -2]], "nearest_image_Å": 12.6, "means_over_directions_in_r²SCAN": {"optical_permittivity": 5.43, "static_permittivity": 9.95, "mean_longitudinal_optical_phonon_meV": 91}, "masses_of_one_band_and_valley_in_HSE06": {"electron": {"density_of_states": 0.2, "harmonic_mean": 0.2}, "hole": {"density_of_states": 1.4, "harmonic_mean": 0.51}}}, "notes_on_the_results": {"notes_with_values_in_HSE06_unless_they_name_another_method": ["This F_N–Si_Ga(+2) lies 0.08 eV above the lowest that was found at that charge, and so is metastable. The level between the two charges' lowest states is at 2.25 eV from the valence band's edge.", "F_N–Si_Ga(+2) is never the lowest charge (a negative U), by at least 0.17 eV: +3 and +1 are equal at 2.08 eV from the valence band's edge.", "In the search for starts this pair at +3 and +2 lay above its separated parts at every Fermi level, so there it isn't bound, and would last only while they can't move."]}, "run_times": ["HSE06 relaxation and search for lower electronic states in our DFT code, 4 runs (156 atoms): 21 to 33 s each on one H100.", "HSE06 in our DFT code: both charges' relaxations, the points of both curves, and the searches for lower electronic states (156 atoms): 188 s on one H100.", "HSE06 relaxation of the perfect supercell, and band edges in the primitive cell, in our DFT code (156 atoms): 16 s on one H200.", "HSE06 electron–phonon couplings with the band edges in our DFT code (156 atoms): 88 s on one H100.", "DD-r²SCAN in our DFT code: both charges' relaxations, the points of both curves, and the searches for lower electronic states (156 atoms): 232 s on one H100.", "DD-r²SCAN relaxation of the perfect supercell, and band edges in the primitive cell, in our DFT code (156 atoms): 23 s on one H200.", "HISS in our DFT code: both charges' relaxations, the points of both curves, and the searches for lower electronic states (156 atoms): 223 s on one H100.", "HISS relaxation of the perfect supercell, and band edges in the primitive cell, in our DFT code (156 atoms): 27 s on one H200.", "r²SCAN in our DFT code: both charges' relaxations, the points of both curves, and the searches for lower electronic states (156 atoms): 804 s on 32 vCPUs (Intel Xeon 6975P-C).", "r²SCAN relaxation of the perfect supercell, and band edges in the primitive cell, in our DFT code (156 atoms): 24 s on 32 vCPUs (AMD EPYC)."]}